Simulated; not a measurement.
{"formula": "ScMg2Co9", "space_group": "R-3m", "property": "magnetic ground state among collinear orders", "method": {"name": "r²SCAN", "program": "dft", "known_error": "On metals of V to Ni other than oxides and halides in our tests, it told rightly whether a magnet has a net moment or is an antiferromagnet in 82 of 96, made strong magnets' net moments 14% too large on average, and gave moments to 13 of 22 that have no magnetic order. Its competing phases and elements may have used any of our builds. Put on one zero, their energies agreed within 0.13 meV per atom in nine of ten, but about one magnetic run in fifty ended in another state."}, "notes": ["The moments are spins alone, and a site's is that within a sphere whose radius is about 0.4 of its atom's shortest bond.", "A label such as Co1 counts that element's sites, in the structure's order.", "Moments that are too large can reverse the polarisation's sign, as they do in iron.", "r²SCAN puts the magnetic metals Cr, Fe and Co too low in energy beside many of their compounds, so one that has been made can seem unstable, most of all where that element is among its competing phases.", "In our tests r²SCAN made most magnetic metals' net moments too large, a few by over half. A weak moment can be several times too large, and even a large one may not be real."], "caution": "Some of these results are doubtful; see the notes after them.", "values": {"magnetic_order": "ferromagnetic", "kind_of_order_is_decided_in_this_method": true, "net_moment_μB_per_formula_unit": 14.21, "magnetisation_T": 1.06, "site_moments_μB": {"Sc": -0.39, "Mg": -0.11, "Co1": 1.8, "Co2": 1.86, "Co3": 1.82}, "spin_polarisation_at_fermi_level_percent": -58, "list_of_orders": [{"order": "parallel spins", "energy_meV_per_magnetic_atom": -1.4}, {"order": "spins opposed in none of the Co3–Co3 pairs at 2.39 Å, all of the Co2–Co3 pairs at 2.39 Å, none of the Co1–Co3 pairs at 2.40 Å and none of the Co2–Co3 pairs at 2.41 Å", "energy_meV_per_magnetic_atom": 108}, {"order": "spins opposed in none of the Co3–Co3 pairs at 2.39 Å, none of the Co2–Co3 pairs at 2.39 Å, none of the Co1–Co3 pairs at 2.40 Å and all of the Co2–Co3 pairs at 2.41 Å", "energy_meV_per_magnetic_atom": 113}]}, "structure": {"cell": {"a": 4.82, "c": 23.376}, "sites": [["Sc", "3a", 0, 0, 0], ["Mg", "6c", 0, 0, 0.1442], ["Co", "3b", 0, 0, 0.5], ["Co", "6c", 0, 0, 0.3341], ["Co", "18h", 0.1652, 0.8348, 0.2498]], "relaxed_in": "r²SCAN", "starting_structure": "a calculated one from the Alexandria database"}, "ground_state": {"method": "r²SCAN", "program": "dft", "energy_above_hull_meV_per_atom": 37}, "notes_on_the_results": {"notes": ["By their coarse meshes of k-points, the list's energies can be several meV off.", "The polarisation is averaged over about 0.1 eV, and is negative since it favours the minority spin.", "The opposed moments on Sc are too small to count in the order's name, and over 0.5 μB they would make it ferrimagnetic.", "This is the lowest state found from 15 collinear starts. The list's distances and energies, per Co, are from rougher runs with fewer k-points, on the structure relaxed from parallel spins. With the two compared states relaxed and with the full k-points, the best other state lies 95 meV per Co higher. The list leaves out further states, from +166 up."]}}